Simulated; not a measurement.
{"material": "amorphous In₄₇Zn₃₀Al₁₂Sn₁₁ oxide", "family": "amorphous oxide semiconductors", "design": {"base": "In", "second": "Al", "second_percent": 12, "third": "Sn", "third_percent": 11, "fourth": "Zn", "fourth_percent": 30}, "nominal_atomic_percent": {"Al": 4.99, "In": 19.54, "O": 58.42, "Sn": 4.57, "Zn": 12.47}, "method": "One cell of this glass, which learned potentials quenched from the melt and DFT then relaxed. One cell's values scatter about the glass's. Springs kept the hot anions from pairing. So fast a quench leaves more disorder than a real glass has, and the composition may really crystallise or unmix. VASP then calculated the cells in r²SCAN+rVV10 at one k-point, without spin. A cell counts as relaxed if no force is over 0.15 eV/Å. A learned potential proposes how the ions follow a strain or a field, and directions in which it slides are pinned. That can leave one cell's modulus a fifth too high. The moduli are Voigt's averages, an upper bound. Neighbours are counted within 1.32 times the cation's usual distance to its three nearest anions, and their means are over the cations. The mean bond length averages each kind of bond's median. The formation energy is from the elements' crystals and molecules, whose runs had their own cutoff and k-meshes, with no correction. The electrons' responses are plain r²SCAN's. ε∞ is from our DFT code, by perturbation theory on a 3×3×3 mesh, with the cells as VASP had relaxed them. The ions' part of κ is VASP's, with Born charges from a finite field at one k-point. The spectrum is VASP's, of independent electrons on a 3×3×3 mesh, with the empty bands raised by HSE06's shift. Tauc's line is fitted where α is 30,000 to 200,000 per cm, and no gap is given where it ends well below the cells' lowest transitions. The index is at 633 nm, from our DFT code's ε∞, with that spectrum's dispersion.", "check_against_measurements": {"summary": "Against measurements on dense films and bulk glasses of oxides and oxynitrides, this method's mean error, and its root-mean-square error in a change, were: density 1% low and 5% (45 cases); Young's modulus 18% low and 21% (29 cases); index 1% high and 3% (34 cases); dielectric constant κ 3% low and 37% (76 cases); Tauc gap 13% low and 23% (31 cases, and 1 with no value). Over amorphous materials of all sorts, they were 1% high and 2% for 50 bond lengths, and 1% high and 13% for 53 coordination numbers. No formation energy or thermal conductivity was compared. Those cases had ε∞ from VASP's finite field at one k-point, so the index and κ with our DFT code's ε∞ haven't been compared with measurements.", "properties": {"density": {"bar": "met", "least_change_taken_as_resolved": "12%"}, "Young's modulus": {"bar": "missed, with an error in a change of 21% (23% among films), against a bar of 11% and 64% for predicting no change", "least_change_taken_as_resolved": "26%"}, "refractive index": {"bar": "missed, with an error in a change of 4.1% among films, against a bar of 3.5% and 19% for predicting no change", "least_change_taken_as_resolved": "7%"}, "dielectric constant κ": {"bar": "missed, with an error in a change of 37% (45% among films), against a bar of 15% and 90% for predicting no change", "least_change_taken_as_resolved": "57%"}, "mean bond length": {"bar": "missed, with an error in a change of 2.7% among films, against a bar of 2% and 22% for predicting no change", "least_change_taken_as_resolved": "4%"}, "mean coordination number": {"bar": "missed, with an error in a change of 13% (15% among films), against a bar of 10% and 69% for predicting no change", "least_change_taken_as_resolved": "17%"}}}, "atoms_in_the_cell": {"Al": 5, "In": 19, "O": 58, "Sn": 5, "Zn": 12}, "density_g_per_cm3": 6.245, "youngs_modulus_gpa": 122.628, "mean_coordination": 5.098, "mean_bond_length_angstrom": 2.069, "formation_energy_ev_per_atom": -1.902, "static_dielectric_constant": 14.206, "refractive_index": 2.123, "bulk_modulus_gpa": 117.725, "shear_modulus_gpa": 46.226, "electronic_dielectric_constant": 4.258, "hse06_gap_between_levels_at_gamma_ev": 2.262, "failures": [], "structure_from_the_learned_potential": {"cubic_cell_side_angstrom": 10.736, "positions_angstrom": {"Al": [[4.633, 7.952, 0.488], [7.526, 2.98, 0.374], [6.124, 8.619, 2.766], [0.362, 9.542, 2.429], [10.455, 8.349, 8.386]], "In": [[6.259, 9.464, 5.768], [3.782, 10.316, 3.012], [0.705, 6.608, 3.125], [4.202, 6.656, 3.727], [9.626, 0.416, 10.428], [5.947, 2.8, 2.941], [6.09, 0.377, 9.17], [9.06, 3.849, 4.839], [3.273, 3.015, 4.341], [1.843, 5.566, 9.027], [5.804, 5.563, 9.428], [9.11, 5.319, 8.403], [1.747, 9.013, 10.665], [7.389, 8.315, 8.776], [9.452, 8.784, 5.505], [0.038, 3.581, 2.002], [8.248, 0.589, 3.201], [9.145, 0.764, 6.918], [4.013, 2.85, 9.447]], "O": [[3.764, 5.301, 10.072], [2.412, 4.335, 5.802], [7.609, 9.429, 2.694], [10.648, 4.877, 9.849], [8.769, 3.95, 1.516], [0.954, 7.411, 9.487], [1.5, 2.401, 3.244], [6.08, 2.31, 10.033], [3.695, 6.896, 1.594], [4.13, 0.947, 8.619], [9.204, 7.281, 9.152], [3.845, 4.643, 3.099], [10.369, 2.388, 5.57], [5.721, 9.28, 7.83], [6.236, 4.227, 1.342], [2.674, 9.606, 7.072], [2.01, 10.087, 4.088], [5.019, 9.311, 1.56], [7.574, 7.81, 5.46], [0.358, 9.902, 9.253], [1.288, 5.214, 1.478], [9.016, 9.396, 7.648], [5.038, 6.197, 5.571], [10.512, 4.836, 3.729], [4.165, 1.596, 2.912], [7.63, 9.97, 10.129], [0.123, 10.504, 6.042], [0.917, 7.962, 1.55], [0.141, 4.934, 7.126], [10.504, 8.405, 3.777], [6.88, 6.48, 7.826], [0.271, 7.812, 6.717], [2.143, 3.492, 8.598], [7.7, 2.31, 4.316], [7.598, 4.462, 9.69], [7.637, 5.198, 4.077], [10.317, 0.34, 3.176], [5.259, 3.307, 4.952], [3.207, 2.99, 0.634], [7.231, 1.449, 7.453], [7.256, 1.66, 1.679], [4.968, 8.775, 4.117], [1.984, 10.383, 1.539], [8.759, 2.178, 9.943], [5.119, 0.415, 5.461], [6.182, 6.896, 2.605], [9.945, 9.724, 1.04], [0.373, 1.993, 0.622], [0.108, 1.722, 8.087], [2.278, 1.663, 5.944], [8.115, 10.49, 5.259], [2.232, 7.048, 4.541], [8.086, 4.443, 6.662], [5.167, 4.051, 8.024], [6.1, 7.368, 10.411], [3.623, 8.599, 9.956], [3.007, 6.515, 7.535], [8.857, 6.881, 1.309]], "Sn": [[7.601, 5.56, 2.076], [0.847, 0.967, 4.566], [6.947, 5.963, 5.852], [1.115, 3.151, 6.893], [3.276, 4.915, 1.239]], "Zn": [[10.454, 6.613, 0.211], [2.159, 1.583, 1.421], [8.307, 8.73, 1.014], [10.665, 2.95, 9.734], [4.058, 4.968, 6.716], [6.311, 1.925, 5.753], [3.756, 8.303, 8.053], [1.453, 6.185, 6.2], [3.771, 0.481, 6.784], [1.78, 8.771, 5.528], [1.23, 0.031, 7.731], [6.986, 3.151, 8.317]]}}, "structure_relaxed_by_dft": {"cubic_cell_side_angstrom": 10.712, "positions_angstrom": {"Al": [[4.623, 7.954, 0.44], [7.521, 2.978, 0.35], [6.124, 8.625, 2.731], [0.519, 9.561, 2.552], [10.407, 8.3, 8.41]], "In": [[6.227, 9.458, 5.76], [3.748, 10.31, 2.894], [0.617, 6.621, 3.065], [4.119, 6.712, 3.719], [9.613, 0.374, 10.468], [5.978, 2.795, 2.95], [6.092, 0.374, 9.185], [9.125, 3.905, 4.952], [3.284, 3.019, 4.341], [1.884, 5.591, 9.067], [5.802, 5.532, 9.42], [9.009, 5.301, 8.265], [1.684, 8.981, 10.707], [7.355, 8.292, 8.785], [9.4, 8.727, 5.523], [0.038, 3.558, 2.014], [8.251, 0.617, 3.249], [9.132, 0.727, 6.939], [3.99, 2.84, 9.413]], "O": [[3.773, 5.31, 10.054], [2.373, 4.316, 5.8], [7.613, 9.445, 2.683], [10.597, 4.816, 9.605], [8.777, 3.984, 1.442], [0.884, 7.351, 9.588], [1.506, 2.409, 3.241], [6.046, 2.306, 10.033], [3.782, 6.869, 1.577], [4.107, 0.928, 8.623], [9.145, 7.214, 9.146], [3.727, 4.688, 3.127], [10.328, 2.316, 5.559], [5.697, 9.263, 7.837], [6.23, 4.236, 1.363], [2.693, 9.581, 6.989], [1.926, 10.042, 3.965], [5.044, 9.307, 1.498], [7.51, 7.783, 5.466], [0.359, 9.854, 9.212], [1.224, 5.23, 1.336], [8.975, 9.347, 7.659], [4.95, 6.244, 5.564], [10.507, 4.824, 3.692], [4.203, 1.61, 2.942], [7.66, 9.928, 10.162], [0.142, 10.43, 6.02], [1.321, 8.089, 1.837], [10.612, 4.812, 6.815], [10.402, 8.392, 3.776], [6.867, 6.451, 7.798], [0.226, 7.729, 6.757], [2.129, 3.528, 8.555], [7.726, 2.362, 4.322], [7.586, 4.43, 9.66], [7.705, 5.214, 4.107], [10.307, 0.373, 3.138], [5.268, 3.383, 4.953], [3.216, 3.031, 0.624], [7.206, 1.4, 7.46], [7.298, 1.677, 1.683], [4.933, 8.809, 4.063], [2.1, 10.478, 1.458], [8.722, 2.113, 9.912], [5.142, 0.459, 5.457], [6.231, 6.901, 2.644], [10.152, 9.606, 1.024], [0.341, 2.001, 0.613], [0.123, 1.692, 8.064], [2.282, 1.65, 5.925], [8.101, 10.466, 5.269], [2.153, 7.028, 4.546], [7.897, 4.34, 6.658], [5.127, 4.04, 8.006], [6.096, 7.346, 10.374], [3.554, 8.553, 9.917], [2.943, 6.507, 7.517], [8.981, 6.838, 1.416]], "Sn": [[7.61, 5.55, 2.113], [0.842, 0.972, 4.563], [6.849, 5.93, 5.812], [1.09, 3.129, 6.876], [3.25, 4.937, 1.246]], "Zn": [[10.282, 6.357, 0.09], [2.159, 1.651, 1.372], [8.457, 8.697, 1.117], [10.582, 2.911, 9.685], [4.011, 4.965, 6.706], [6.329, 1.973, 5.745], [3.742, 8.294, 8.016], [1.379, 6.133, 6.161], [3.789, 0.503, 6.771], [1.75, 8.744, 5.49], [1.254, 10.703, 7.713], [6.944, 3.127, 8.27]]}}, "run_times": ["r²SCAN response to a field in our DFT code, 4 runs (96 to 99 atoms): 25 to 28 s each on one H100."]}